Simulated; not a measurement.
{"material": "amorphous SiO₂/largely crystalline HfO₂ with an oxide layer of 50% Ho and 50% W", "family": "dipole layers between amorphous silica and largely crystalline hafnia", "design": {"dopant": "W", "codopant": "Ho", "share": 50}, "added_cations_1e14_per_cm2": {"Ho": 3.63, "W": 3.63}, "method": "Learned potentials made this structure. NEP89 quenched the two films, and PET-MAD relaxed them, and then, with every mass set to 25 u, melted the middle of the stack at 5000 K, held it at 3200 K for 4.5 ps, cooled it to 1400 K in 9 ps and then to 100 K, and relaxed it. r²SCAN in our DFT code at 500 eV (PAW, Γ point, dipole correction) then relaxed it for up to 12 steps, towards 0.12 eV/Å. Atoms tagged 0 stayed where the potentials put them, and those tagged 2 moved as one body. The undoped stacks' and crystalline oxides' values were calculated beforehand in our DFT code, with the same PAW files. A threshold shift is the vacuum step of a blank, which is the same stack with a layer of HfO₂, less this stack's. The learned potential is poor for open 4f shells, so it melted Y in place of Ho, and only the DFT relaxation tells the two apart. There Ho is trivalent, with its 4f electrons held in the core, so their levels are left out of the gap.", "check_against_measurements": "This method missed its check: for six elements, differences between mean shifts were 0.32 V off, where 0.25 was allowed and predicting no change gives 0.44. That supports a large change's direction, and not its size. The other quantities are unchecked. No measured shift was compared for Ho. No measured shift was compared for W.", "limits": "There is no silicon channel, gate metal or fixed charge, and the layer was put at the interface by hand. The potentials have no explicit long-range electrostatics. PET-MAD's energies favour large dipoles more than r²SCAN's do, so it probably exaggerates differences between layers. The slab's free faces can set its gap. The melt's height is fixed by an assumed volume for each oxide, which the added thickness mostly repeats.", "note": "This is one small glass. Its step scatters from glass to glass by 0.6 to 1.2 V, depending on the layer, so only the mean of many is a prediction. A state's shares are as our DFT code divides it among the atoms, and another division would give other shares.", "caution": "Some of these results are doubtful; see the notes after them.", "zero_of_the_shifts": "The blank only adds HfO₂ to HfO₂, which should shift nothing, yet its vacuum step lies 0.26 ± 0.05 V from that of the stack with no layer, for an unknown cause. So the zero of these shifts is unsure by about that much, and those from the blank were mostly more negative than the measured ones. This layer's mean shift is negative from the blank and positive from the stack with no layer, so the calculation doesn't show which way it moves a threshold.", "threshold_shift_of_all_cells_V": {"mean": -0.226, "standard_error": 0.082, "cells": 126, "mean_from_the_stack_with_no_layer": 0.037}, "r2SCAN": {"vacuum_step_hafnia_less_silica_eV": -2.297, "slab_gap_eV": 3.221, "highest_filled_state_shares": {"Si": 0.03, "O": 0.96, "Hf": 0.0, "W": 0.0, "Ho": 0.01}, "lowest_empty_state_shares": {"Si": 0.0, "O": 0.38, "Hf": 0.12, "W": 0.48, "Ho": 0.01}, "threshold_shift_V": 1.336, "largest_force_left_eV_per_angstrom": 0.105, "dopants": {"Ho": {"effective_coordination_number": 4.73, "oxygen_bond_angstrom": 2.226, "share_of_its_oxygens_on_Si": 0.6, "share_of_its_oxygens_on_Hf": 0.35}, "W": {"effective_coordination_number": 4.35, "oxygen_bond_angstrom": 1.824, "share_of_its_oxygens_on_Si": 0.11, "share_of_its_oxygens_on_Hf": 0.63}}, "Si_O_Si_bridges": 41, "oxygens_on_one_Si": 14, "O_O_bonds": 0}, "structure_from_the_learned_potentials": {"cell_angstrom": [10.5, 10.5, 30.0], "elements": "Si O Si O O Si Si O Si O O O O Si O Si O O O O Si O Si O O Si Si Si O O O O Si O O Si O O O Si O O O Si O Si O O O O O O O Si Si O O O O O O O Si Si Si O Si O O Si O O Hf Hf Hf Hf Hf O O O Hf Hf O Hf Hf O O O O O O Hf O O O O O O Hf Hf O Hf O O O O O O Hf O O O Hf O Hf O Hf Hf O O O O O Hf O Hf O O O O O Hf Hf O Hf Hf O O O O O O O O O W O O O O Ho O O O O O O O O Ho O W O O W O Ho Ho O W", "tags": "11110010100100000000010111100001010100101010001010110011000111111111001122212222211122112112121211111212111212122212112122121212122112212111212211111111111111111111111111", "positions_angstrom": [[7.317, 4.824, 9.09], [2.668, 2.224, 12.076], [1.873, 6.67, 13.876], [3.069, 7.696, 14.147], [0.617, 8.298, 5.749], [5.634, 7.336, 8.429], [5.865, 4.42, 11.696], [6.863, 6.361, 8.879], [9.574, 8.058, 14.356], [8.092, 10.269, 7.825], [0.619, 5.64, 5.884], [5.084, 8.179, 9.699], [3.835, 1.949, 5.258], [0.667, 4.243, 6.714], [4.625, 6.351, 7.603], [8.202, 0.136, 6.23], [4.425, 3.103, 7.5], [7.179, 9.641, 5.418], [0.771, 4.534, 8.313], [8.822, 2.155, 8.459], [4.677, 1.736, 8.338], [6.265, 4.155, 10.147], [8.435, 2.931, 7.092], [2.602, 8.946, 9.332], [6.821, 5.368, 12.587], [3.176, 6.043, 11.337], [2.981, 1.218, 10.894], [1.352, 7.004, 6.344], [7.817, 1.752, 6.107], [5.42, 7.312, 5.257], [9.778, 3.491, 6.392], [0.09, 9.217, 10.381], [3.579, 0.453, 5.901], [7.845, 1.535, 15.534], [2.006, 3.444, 6.282], [3.769, 8.794, 10.396], [9.753, 10.49, 5.75], [1.272, 7.04, 7.978], [3.482, 7.648, 11.525], [5.799, 8.831, 5.823], [3.809, 10.186, 11.325], [2.869, 7.014, 5.796], [1.617, 0.724, 10.108], [7.788, 0.97, 8.873], [6.238, 1.427, 8.662], [0.658, 9.84, 6.246], [8.726, 4.797, 9.846], [2.009, 0.063, 5.692], [0.247, 6.296, 10.271], [0.725, 9.852, 7.855], [8.049, 0.562, 10.379], [9.43, 9.618, 13.86], [3.978, 0.544, 7.479], [3.627, 3.347, 6.104], [10.401, 3.775, 16.665], [10.055, 4.535, 12.144], [5.976, 8.555, 7.416], [4.214, 4.76, 5.505], [7.401, 4.099, 7.615], [2.061, 5.754, 12.477], [1.572, 8.385, 16.523], [3.962, 1.851, 9.779], [7.429, 6.887, 12.672], [1.233, 5.884, 9.099], [9.522, 5.574, 11.045], [4.112, 9.606, 18.089], [1.189, 9.779, 9.395], [8.592, 6.846, 11.529], [4.566, 9.791, 5.34], [4.319, 6.324, 6.0], [0.17, 1.484, 13.017], [2.684, 5.715, 9.839], [6.832, 4.342, 23.211], [9.419, 2.588, 24.31], [4.169, 9.591, 24.303], [2.435, 3.776, 19.199], [9.422, 9.588, 24.307], [8.272, 0.842, 24.735], [5.423, 6.089, 22.727], [2.701, 6.09, 22.922], [1.585, 4.341, 23.214], [3.41, 6.094, 20.843], [1.077, 2.384, 19.301], [10.331, 2.133, 20.678], [9.418, 6.087, 24.309], [5.463, 4.344, 24.686], [9.59, 8.008, 16.004], [8.498, 6.275, 19.493], [0.213, 7.843, 24.676], [4.187, 7.856, 20.555], [6.819, 2.657, 19.009], [1.586, 7.842, 23.206], [9.634, 8.179, 20.75], [8.271, 4.341, 24.738], [5.362, 9.122, 15.614], [0.212, 4.337, 24.684], [0.29, 6.726, 18.483], [1.387, 0.804, 21.202], [8.767, 6.588, 17.459], [0.701, 9.495, 20.665], [1.095, 9.766, 18.733], [6.834, 7.836, 23.208], [10.443, 0.184, 16.311], [2.698, 2.593, 22.926], [6.594, 0.718, 21.078], [1.533, 4.82, 20.923], [6.968, 7.474, 17.079], [0.174, 2.583, 22.728], [5.378, 2.546, 20.522], [7.953, 6.087, 22.916], [6.844, 8.262, 21.109], [5.42, 2.599, 22.726], [6.836, 0.841, 23.208], [2.698, 9.592, 22.914], [10.417, 6.253, 20.424], [5.462, 0.843, 24.675], [8.121, 9.32, 20.01], [5.204, 9.511, 20.564], [8.272, 7.834, 24.735], [2.796, 1.2, 16.853], [7.948, 2.593, 22.921], [3.022, 7.845, 24.733], [9.089, 8.824, 18.233], [4.169, 2.593, 24.312], [1.58, 7.621, 21.055], [1.583, 0.841, 23.208], [2.933, 5.745, 18.942], [3.022, 0.84, 24.734], [4.252, 0.791, 19.971], [0.171, 9.592, 22.722], [5.463, 7.842, 24.679], [7.202, 2.863, 16.974], [9.646, 1.143, 14.654], [3.022, 4.344, 24.743], [4.171, 6.092, 24.312], [7.833, 4.38, 19.569], [5.421, 9.587, 22.719], [5.626, 1.32, 17.042], [5.878, 2.994, 12.494], [6.64, 4.197, 21.094], [0.178, 6.086, 22.729], [9.459, 0.345, 20.337], [0.212, 0.836, 24.682], [7.945, 9.588, 22.926], [9.58, 4.06, 20.435], [6.543, 2.022, 13.934], [6.278, 7.996, 12.614], [9.812, 5.269, 16.385], [9.23, 2.952, 17.494], [4.409, 5.099, 11.7], [9.589, 0.056, 11.666], [6.214, 3.327, 15.199], [6.399, 9.311, 18.842], [7.414, 4.844, 17.595], [4.0, 4.117, 20.751], [8.277, 7.141, 14.049], [5.419, 0.691, 13.947], [1.348, 4.107, 17.415], [4.264, 7.093, 17.123], [1.126, 3.509, 13.165], [0.087, 2.938, 15.244], [5.422, 8.396, 17.209], [1.809, 5.448, 14.932], [0.44, 7.452, 13.743], [4.121, 0.986, 17.912], [4.112, 2.795, 18.645], [4.63, 8.989, 13.473], [2.046, 6.275, 16.991], [8.094, 1.491, 13.142], [0.194, 9.216, 17.256]]}, "structure_after_r2SCAN": {"cell_angstrom": [10.5, 10.5, 30.0], "elements": "Si O Si O O Si Si O Si O O O O Si O Si O O O O Si O Si O O Si Si Si O O O O Si O O Si O O O Si O O O Si O Si O O O O O O O Si Si O O O O O O O Si Si Si O Si O O Si O O Hf Hf Hf Hf Hf O O O Hf Hf O Hf Hf O O O O O O Hf O O O O O O Hf Hf O Hf O O O O O O Hf O O O Hf O Hf O Hf Hf O O O O O Hf O Hf O O O O O Hf Hf O Hf Hf O O O O O O O O O W O O O O Ho O O O O O O O O Ho O W O O W O Ho Ho O W", "tags": "11110010100100000000010111100001010100101010001010110011000111111111001122212222211122112112121211111212111212122212112122121212122112212111212211111111111111111111111111", "positions_angstrom": [[7.278, 4.806, 9.078], [2.563, 2.045, 12.087], [1.759, 6.345, 13.887], [2.939, 7.385, 14.167], [0.617, 8.298, 5.749], [5.634, 7.336, 8.429], [5.793, 4.199, 11.633], [6.863, 6.361, 8.879], [9.423, 7.661, 14.389], [8.092, 10.269, 7.825], [0.619, 5.64, 5.884], [5.068, 8.127, 9.721], [3.835, 1.949, 5.258], [0.667, 4.243, 6.714], [4.625, 6.351, 7.603], [8.202, 0.136, 6.23], [4.425, 3.103, 7.5], [7.179, 9.641, 5.418], [0.771, 4.534, 8.313], [8.822, 2.155, 8.459], [4.677, 1.736, 8.338], [6.208, 4.069, 10.077], [8.435, 2.931, 7.092], [2.557, 8.812, 9.346], [6.805, 5.076, 12.529], [3.136, 5.901, 11.349], [2.982, 1.111, 10.867], [1.352, 7.004, 6.344], [7.817, 1.752, 6.107], [5.42, 7.312, 5.257], [9.778, 3.491, 6.392], [0.099, 9.16, 10.37], [3.579, 0.453, 5.901], [7.588, 1.141, 15.459], [2.006, 3.444, 6.282], [3.725, 8.684, 10.401], [9.753, 10.49, 5.75], [1.272, 7.04, 7.978], [3.465, 7.521, 11.549], [5.799, 8.831, 5.823], [3.759, 10.075, 11.315], [2.869, 7.014, 5.796], [1.685, 0.662, 9.996], [7.788, 0.97, 8.873], [6.238, 1.427, 8.662], [0.658, 9.84, 6.246], [8.678, 4.744, 9.846], [2.009, 0.063, 5.692], [0.216, 6.235, 10.288], [0.725, 9.852, 7.855], [8.031, 0.494, 10.361], [9.228, 9.217, 13.902], [3.978, 0.544, 7.479], [3.627, 3.347, 6.104], [10.127, 3.316, 16.619], [10.016, 4.373, 12.106], [5.976, 8.555, 7.416], [4.214, 4.76, 5.505], [7.401, 4.099, 7.615], [2.006, 5.542, 12.45], [1.322, 7.936, 16.602], [3.996, 1.816, 9.816], [7.348, 6.599, 12.689], [1.217, 5.879, 9.098], [9.506, 5.463, 11.043], [3.802, 9.122, 17.969], [1.193, 9.73, 9.379], [8.563, 6.716, 11.598], [4.566, 9.791, 5.34], [4.319, 6.324, 6.0], [-0.047, 1.097, 12.968], [2.664, 5.676, 9.83], [6.404, 3.812, 23.212], [8.991, 2.059, 24.311], [3.741, 9.061, 24.304], [2.093, 3.268, 19.192], [8.993, 9.058, 24.308], [7.844, 0.312, 24.736], [4.995, 5.56, 22.728], [2.273, 5.561, 22.923], [1.157, 3.812, 23.215], [3.034, 5.574, 20.859], [0.712, 1.899, 19.319], [9.938, 1.606, 20.655], [8.99, 5.558, 24.31], [5.035, 3.814, 24.687], [9.39, 7.567, 16.039], [8.136, 5.806, 19.473], [-0.216, 7.314, 24.677], [3.789, 7.357, 20.58], [6.493, 2.185, 18.994], [1.157, 7.312, 23.207], [9.26, 7.64, 20.767], [7.843, 3.812, 24.739], [5.154, 8.673, 15.584], [-0.216, 3.807, 24.685], [-0.024, 6.164, 18.512], [0.963, 0.278, 21.206], [8.489, 6.102, 17.435], [0.317, 8.959, 20.668], [0.792, 9.32, 18.779], [6.406, 7.307, 23.209], [10.196, -0.239, 16.306], [2.27, 2.064, 22.927], [6.179, 0.221, 21.09], [1.156, 4.315, 20.902], [6.692, 6.98, 17.036], [-0.254, 2.054, 22.729], [5.02, 2.025, 20.495], [7.525, 5.558, 22.917], [6.455, 7.748, 21.107], [4.992, 2.07, 22.727], [6.408, 0.312, 23.209], [2.27, 9.062, 22.915], [10.043, 5.719, 20.418], [5.033, 0.313, 24.676], [7.772, 8.755, 19.987], [4.835, 8.985, 20.556], [7.844, 7.304, 24.736], [2.463, 0.759, 16.832], [7.52, 2.063, 22.922], [2.594, 7.315, 24.734], [8.826, 8.332, 18.237], [3.741, 2.063, 24.313], [1.194, 7.089, 21.064], [1.155, 0.311, 23.209], [2.633, 5.234, 18.945], [2.594, 0.31, 24.734], [3.901, 0.251, 19.91], [-0.257, 9.063, 22.723], [5.035, 7.312, 24.68], [6.918, 2.398, 16.938], [9.429, 0.751, 14.614], [2.593, 3.815, 24.744], [3.742, 5.562, 24.313], [7.436, 3.928, 19.577], [4.993, 9.057, 22.72], [5.308, 0.873, 16.997], [5.779, 2.747, 12.41], [6.239, 3.683, 21.095], [-0.25, 5.557, 22.73], [9.058, -0.185, 20.319], [-0.216, 0.307, 24.683], [7.517, 9.059, 22.927], [9.169, 3.544, 20.433], [6.34, 1.694, 13.852], [6.196, 7.708, 12.667], [9.554, 4.816, 16.348], [8.957, 2.478, 17.421], [4.372, 4.948, 11.689], [9.334, -0.376, 11.689], [5.968, 2.935, 15.168], [6.051, 8.764, 18.825], [7.131, 4.356, 17.569], [3.607, 3.582, 20.774], [8.147, 6.716, 14.105], [5.196, 0.377, 13.846], [1.063, 3.622, 17.391], [3.972, 6.599, 17.06], [0.933, 3.142, 13.103], [-0.134, 2.533, 15.184], [5.141, 7.898, 17.158], [1.648, 5.096, 14.911], [0.313, 7.12, 13.786], [3.803, 0.496, 17.863], [3.782, 2.283, 18.661], [4.485, 8.662, 13.449], [1.755, 5.794, 17.008], [7.892, 1.092, 13.106], [-0.072, 8.794, 17.262]]}, "notes_on_the_results": {"known_limit": "Where our DFT code holds a lanthanide's 4f shell in the core, it uses pslibrary's PAW files with an added f projector. That projector was set by agreement with VASP, so a repeat in VASP isn't wholly independent. "}, "run_times": ["melt and quench of 2 cells with the learned potential PET-MAD, 64 runs (170 atoms): 2,266 to 6,085 s each on 4 vCPUs (AMD EPYC, Intel Xeon).", "r²SCAN relaxation in our DFT code, 127 runs (170 atoms): 151 to 2,371 s each on 16 vCPUs (AMD EPYC, Intel Xeon).", "HSE06 single point in our DFT code, 4 runs (170 atoms): 523 to 592 s each on 16 vCPUs (AMD EPYC)."]}